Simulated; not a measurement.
{"property": "hyperfine couplings of a paramagnetic defect, as ESR and ENDOR would see them", "host": "wurtzite ZnO", "formula": "ZnO", "defect": "N on a site of O next to an interstitial Li", "symbol": "N_O–Li_i", "charge": 1, "spin_S": "1/2", "method": "Every coupling is calculated by DFT, and not measured, in the plane-wave PAW program VASP 6.6.1 (a patched build), with the tensors as in Szász, Hornos, Marsman and Gali (Phys. Rev. B 88, 075202). Each is under its method's name: the screened hybrid HSE06; DD-PBE0, an unscreened hybrid with a share of 1/ε∞ = 0.229 of exact exchange (with ε∞ from r²SCAN in our DFT code); the meta-GGA r²SCAN; or the GGA PBEsol. With less exact exchange a trapped carrier tends to spread further. The cell has 140 sites, on r²SCAN's lattice from our DFT code, with the Γ point alone, a cutoff of 435 eV and the PAW files Li_sv_GW, N, O and Zn_GW. The starting structure and the spin came from an earlier search over sites, shapes and spins, in r²SCAN and HSE06 in our DFT code. HSE06 relaxed it at that spin, aiming at forces under 0.05 eV/Å. Each method was then made self-consistent at that one structure and spin, from HSE06's orbitals. To show the one k-point's error, which is probably smaller in the hybrids, PBEsol was also run on a 2×2×2 Monkhorst–Pack mesh. The contact term includes VASP's perturbative term for the core's polarisation at N and O, which VASP finds with a GGA's potential in every method. It leaves out the frozen core's polarisation at Zn. The calculation is scalar-relativistic, with no spin–orbit coupling, and so has no g shift and no orbital term. It has no vibrations either. Nuclear spins, moments and abundances are from EasySpin's table, after Stone (IAEA INDC(NDS)-0658 and 0650). For Zn the quadrupole moment is from Stone's later table (INDC(NDS)-0833).", "lab_check": "For nuclei other than transition-metal guests' own, the method passed its check against 73 measured couplings of 45 centres: HSE06's median error in a coupling's size was 7%, with 65 within 30%. DD-PBE0's was 7%, r²SCAN's 10% and PBEsol's 19%. HSE06's median error in 16 measured quadrupole couplings' sizes was 8%, and 58 of 71 centres had the point group of their source's model. Signs weren't checked, and many of the measured values were read from abstracts or from others' tables. Another 8 measured centres have no finished calculation.", "known_error": "In tests in HSE06 on a few centres, the largest coupling of the atom with the most spin changed by up to 7% in a cell twice as large (5 centres, in SiC, AlN, Si₃N₄ and HfO₂), by up to 3% with a higher cutoff and finer grids (9 centres), and by under 1% when relaxed further (10). In the first two of those tests, weaker couplings changed by up to 11% and 6%. All of those were at the Γ point. For five more centres in smaller cells of InGaZnO₄, In₂O₃ and ZnO, three of them at a mean-value point, the higher cutoff and finer grids changed none by over 4%. In narrower gaps the spin reaches further, and the errors are larger: for Se⁺ in Si, in PBEsol, 512 sites on a mesh changed the nearest Si's coupling by about 20%, and a weaker one by over a factor of two. Each PAW file was tested on a few small radicals or free ions, against all-electron X2C in PySCF in the same functional, with the coupling's operator by our own code. Each isotope below has VASP's error in a for the worst test with s-like spin, and for the worst with pure p or d spin, whose a comes from polarisation alone, where there was such a test. Those errors are percentages of the all-electron HSE06 value, and a positive one lies on the side away from zero. With p or d spin, much of r²SCAN's and PBEsol's difference from HSE06 in a is this error in the core's treatment, so b and the atoms' spins compare the functionals more fairly. The field gradients weren't tested in that way. Quadrupole couplings of B, Zn, Ga, Ge and In may be somewhat off. Searching 61 defects again, with three times the random moves, found a lower state at 7 of their 183 stable charges (4%).", "definitions": "Couplings are for H = S·A·I, with the state's whole spin S, and include the sign of the isotope's magnetic moment. The isotropic part a is the contact term. The axial part b is half of the dipolar principal value of largest size, so an axial tensor has a + 2b along its axis and a − b across it. At g = 2, 28.0 MHz splits a line by 1 mT. Vzz is the electric field gradient's principal value of largest size, and η is |Vxx − Vyy|/|Vzz|. In the methods other than HSE06, b and Vzz are from the principal values whose axes lie nearest to HSE06's. An atom's spin is the net spin, in electrons, of all the space that is nearer to it than to any other atom, so a vacancy's is shared among its neighbours. The parts by angular momentum are those within its PAW sphere, which misses much of a diffuse orbital and can take in some of a neighbour's. Places are in Å from the defect's middle. They and the axes are in the Cartesian frame of the primitive cell below. A small v is a vacancy.", "notes": ["The a of Zn is rough here, as it leaves out the core's polarisation. VASP's term for that is 48% of it in PBEsol.", "The quadrupole coupling of Li may be somewhat too large. "], "structure_in_HSE06": {"in_words": "One N lies on a 4-fold site of O, with 4 Zn at 1.96 to 2.18 Å and 1 Li at 2.45 Å. One Li lies between the sites, with 3 O at 1.92 to 1.94 Å, 6 Zn at 2.38 to 2.48 Å and 1 N at 2.45 Å. Those two atoms are 2.45 Å apart.", "atoms_as_element_x_y_z_spin": ["N 0.77 0.45 -0.85 0.74", "Li -0.77 -0.45 0.85 0.00", "O -0.80 1.33 1.60 0.02", "O 0.75 -1.36 1.60 0.02", "O -2.32 -1.34 1.58 0.00", "Zn 0.94 -1.47 -0.46 0.01", "Zn -0.81 1.55 -0.47 0.01", "Zn 2.44 1.41 -0.39 0.02", "Zn 0.85 0.50 -3.02 0.06", "Zn -2.52 -1.45 -0.45 0.00", "Zn 0.91 0.53 2.34 0.00", "Zn -0.79 -2.43 2.34 0.00", "Zn -2.49 0.53 2.34 0.00", "O -0.81 -2.32 -0.93 0.00", "O -2.42 0.47 -0.93 0.00"]}, "spin_on_all_atoms_by_element": {"HSE06": {"Li": 0.0, "N": 0.73, "O": 0.16, "Zn": 0.1}, "DD-PBE0": {"Li": 0.0, "N": 0.73, "O": 0.16, "Zn": 0.11}, "r²SCAN": {"Li": 0.0, "N": 0.67, "O": 0.21, "Zn": 0.13}, "PBEsol": {"Li": 0.0, "N": 0.53, "O": 0.31, "Zn": 0.17}, "PBEsol on the mesh": {"Li": 0.0, "N": 0.54, "O": 0.29, "Zn": 0.17}}, "isotopes": {"¹⁴N": {"I": "1", "γ/2π_MHz/T": 3.078, "Q_barn": 0.02044, "natural_abundance_percent": 99.632, "tests_on_radicals": {"with s-like spin": {"all_electron_a_in_HSE06_MHz": 127, "VASP's_error_percent": {"HSE06": 2, "r²SCAN": 13, "PBEsol": 5}}, "with pure p spin": {"all_electron_a_in_HSE06_MHz": 26.2, "VASP's_error_percent": {"HSE06": 6, "r²SCAN": 67, "PBEsol": 22}}, "VASP's_error_in_b_in_HSE06_percent": 3}}, "⁷Li": {"I": "3/2", "γ/2π_MHz/T": 16.548, "Q_barn": -0.04, "natural_abundance_percent": 92.41, "tests_on_radicals": {"with s-like spin": {"all_electron_a_in_HSE06_MHz": 385, "VASP's_error_percent": {"HSE06": -5, "r²SCAN": -7, "PBEsol": -4}}}}, "⁶⁷Zn": {"I": "5/2", "γ/2π_MHz/T": 2.669, "Q_barn": 0.122, "natural_abundance_percent": 4.1, "tests_on_radicals": {"with s-like spin": {"all_electron_a_in_HSE06_MHz": 577, "VASP's_error_percent": {"HSE06": -2, "r²SCAN": -1, "PBEsol": 0}}, "VASP's_error_in_b_in_HSE06_percent": 3}}, "¹⁷O": {"I": "5/2", "γ/2π_MHz/T": -5.774, "Q_barn": -0.0256, "natural_abundance_percent": 0.038, "tests_on_radicals": {"with s-like spin": {"all_electron_a_in_HSE06_MHz": -275, "VASP's_error_percent": {"HSE06": 3, "r²SCAN": 15, "PBEsol": 6}}, "with pure p spin": {"all_electron_a_in_HSE06_MHz": -58.8, "VASP's_error_percent": {"HSE06": 5, "r²SCAN": 69, "PBEsol": 19}}, "VASP's_error_in_b_in_HSE06_percent": 2}}}, "about_the_shells": "No symmetry was imposed on the runs. The approximate point group has those of the crystal's operations that keep the nearby atoms within 0.07 Å (0.2 Å in a flexible network, if its bonds match), and the main spins and their couplings within 15%, in HSE06 or on a mesh if one was run. Spins and tensors are averaged over it, since the supercell and its k-point often have less symmetry than the defect. Where they split like nuclei by more than that, the group found is too low. A shell is the nuclei of one element that lie about as far from the defect's middle and whose principal values match within about 5% of the largest, by symmetry or by chance. Its values are their mean, and its place, neighbours and axis are those of one of them. Only the defect's own atoms, those with the most spin and the most strongly coupled are given, and none that lies nearly as close to the defect's image in the next cell. The values are for one frozen structure, whose spin can be gathered on fewer atoms than ESR finds. A real centre that hops or tunnels between like distortions shows their average, and one on another of the host's sites may differ.", "approximate_point_group": "Cs", "shells": [{"nucleus": "¹⁴N", "count": 1, "role": "the defect's own and the one with the most spin in HSE06", "place_Å": "0.77 0.45 -0.85", "neighbours": "4 Zn at 1.96 to 2.18 Å", "spin_on_each_atom": {"HSE06": 0.735, "DD-PBE0": 0.728, "r²SCAN": 0.665, "PBEsol": 0.528, "PBEsol on the mesh": 0.541}, "spin_in_its_sphere_in_HSE06": {"s": 0.017, "p": 0.48}, "isotropic_a_MHz": {"HSE06": 21.7, "DD-PBE0": 21.0, "r²SCAN": 45.5, "PBEsol": 16.1, "PBEsol on the mesh": 16.3}, "core's_part_of_a_in_HSE06_MHz": -33.9, "axial_b_MHz": {"HSE06": 33.3, "DD-PBE0": 33.1, "r²SCAN": 30.9, "PBEsol": 23.9, "PBEsol on the mesh": 24.3}, "principal_values_in_HSE06_MHz": [88.3, -11.6, -11.6], "axis_of_b_in_HSE06": "0.18 0.11 0.98", "quadrupole_coupling_eQVzz/h_MHz": {"HSE06": 5.74, "DD-PBE0": 5.7, "r²SCAN": 5.09, "PBEsol": 3.99, "PBEsol on the mesh": 4.05}, "η_in_HSE06": 0.06}, {"nucleus": "⁷Li", "count": 1, "role": "the defect's own", "place_Å": "-0.77 -0.45 0.85", "from_the_nearest_atom_with_the_most_spin_Å": 2.45, "neighbours": "3 O at 1.92 to 1.94 Å and 6 Zn at 2.38 to 2.48 Å", "spin_on_each_atom": {"HSE06": 0.001, "DD-PBE0": 0.001, "r²SCAN": -0.001, "PBEsol": -0.001, "PBEsol on the mesh": -0.001}, "isotropic_a_MHz": {"HSE06": -1.9, "DD-PBE0": -1.88, "PBEsol": -1.63, "PBEsol on the mesh": -1.73}, "axial_b_MHz": {"HSE06": 1.52, "DD-PBE0": 1.5, "r²SCAN": 1.31, "PBEsol": 1.0, "PBEsol on the mesh": 1.05}, "principal_values_in_HSE06_MHz": [-3.43, -3.4, 1.14], "axis_of_b_in_HSE06": "0.68 0.40 -0.61", "quadrupole_coupling_eQVzz/h_MHz": {"HSE06": -0.16, "DD-PBE0": -0.16, "r²SCAN": -0.17, "PBEsol": -0.14, "PBEsol on the mesh": -0.14}}, {"nucleus": "⁶⁷Zn", "count": 2, "place_Å": "0.94 -1.47 -0.46", "from_the_nearest_atom_with_the_most_spin_Å": 1.96, "neighbours": "3 O at 1.91 to 2.08 Å, 1 N at 1.96 Å and 1 Li at 2.38 Å", "spin_on_each_atom": {"HSE06": 0.007, "DD-PBE0": 0.007, "r²SCAN": 0.009, "PBEsol": 0.012, "PBEsol on the mesh": 0.013}, "spin_in_its_sphere_in_HSE06": {"s": -0.005, "p": -0.005, "d": 0.015}, "isotropic_a_MHz": {"HSE06": -22.4, "DD-PBE0": -22.0, "r²SCAN": -23.2, "PBEsol": -18.7, "PBEsol on the mesh": -18.8}, "axial_b_MHz": {"HSE06": -1.68, "DD-PBE0": -1.72, "r²SCAN": -1.94, "PBEsol": -1.97, "PBEsol on the mesh": -1.99}, "principal_values_in_HSE06_MHz": [-25.7, -21.0, -20.3], "axis_of_b_in_HSE06": "0.99 -0.08 -0.13", "quadrupole_coupling_eQVzz/h_MHz": {"HSE06": 21.0, "DD-PBE0": 21.0, "r²SCAN": 21.1, "PBEsol": 20.8, "PBEsol on the mesh": 20.6}, "η_in_HSE06": 0.84}, {"nucleus": "¹⁷O", "count": 1, "place_Å": "2.46 1.42 1.61", "from_the_nearest_atom_with_the_most_spin_Å": 3.14, "neighbours": "4 Zn at 1.93 to 2.00 Å", "spin_on_each_atom": {"HSE06": 0.036, "DD-PBE0": 0.037, "r²SCAN": 0.048, "PBEsol": 0.061, "PBEsol on the mesh": 0.059}, "spin_in_its_sphere_in_HSE06": {"s": 0.002, "p": 0.033}, "isotropic_a_MHz": {"HSE06": -11.7, "DD-PBE0": -11.5, "r²SCAN": -13.8, "PBEsol": -10.3, "PBEsol on the mesh": -9.52}, "core's_part_of_a_in_HSE06_MHz": 5.46, "axial_b_MHz": {"HSE06": -6.56, "DD-PBE0": -6.7, "r²SCAN": -8.5, "PBEsol": -10.1, "PBEsol on the mesh": -9.68}, "principal_values_in_HSE06_MHz": [-24.8, -5.13, -5.11], "axis_of_b_in_HSE06": "0.47 0.27 0.84", "quadrupole_coupling_eQVzz/h_MHz": {"HSE06": 0.34, "DD-PBE0": 0.35, "r²SCAN": 0.44, "PBEsol": 0.51, "PBEsol on the mesh": 0.49}, "η_in_HSE06": 0.81}, {"nucleus": "⁶⁷Zn", "count": 1, "place_Å": "0.85 0.50 -3.02", "from_the_nearest_atom_with_the_most_spin_Å": 2.18, "neighbours": "3 O at 1.93 to 1.94 Å and 1 N at 2.18 Å", "spin_on_each_atom": {"HSE06": 0.064, "DD-PBE0": 0.064, "r²SCAN": 0.061, "PBEsol": 0.059, "PBEsol on the mesh": 0.063}, "spin_in_its_sphere_in_HSE06": {"s": -0.002, "p": 0.027, "d": 0.031}, "isotropic_a_MHz": {"HSE06": -13.4, "DD-PBE0": -14.2, "r²SCAN": -24.5, "PBEsol": -12.8, "PBEsol on the mesh": -12.0}, "axial_b_MHz": {"HSE06": 9.08, "DD-PBE0": 9.17, "r²SCAN": 9.07, "PBEsol": 8.05, "PBEsol on the mesh": 8.48}, "principal_values_in_HSE06_MHz": [-23.0, -22.1, 4.75], "axis_of_b_in_HSE06": "-0.05 -0.03 1.00", "quadrupole_coupling_eQVzz/h_MHz": {"HSE06": 28.6, "DD-PBE0": 28.7, "r²SCAN": 27.3, "PBEsol": 23.8, "PBEsol on the mesh": 24.7}, "η_in_HSE06": 0.09}, {"nucleus": "¹⁷O", "count": 2, "place_Å": "0.84 -1.37 -3.52", "from_the_nearest_atom_with_the_most_spin_Å": 3.24, "neighbours": "4 Zn at 1.94 to 2.01 Å", "spin_on_each_atom": {"HSE06": 0.031, "DD-PBE0": 0.032, "r²SCAN": 0.036, "PBEsol": 0.041, "PBEsol on the mesh": 0.04}, "spin_in_its_sphere_in_HSE06": {"s": 0.001, "p": 0.029}, "isotropic_a_MHz": {"HSE06": -5.37, "DD-PBE0": -5.05, "r²SCAN": -5.59, "PBEsol": -2.03, "PBEsol on the mesh": -2.23}, "core's_part_of_a_in_HSE06_MHz": 4.83, "axial_b_MHz": {"HSE06": -5.78, "DD-PBE0": -5.88, "r²SCAN": -6.62, "PBEsol": -7.03, "PBEsol on the mesh": -6.86}, "principal_values_in_HSE06_MHz": [-16.9, 0.44, 0.38], "axis_of_b_in_HSE06": "-0.02 0.63 0.78", "quadrupole_coupling_eQVzz/h_MHz": {"HSE06": -0.68, "DD-PBE0": -0.69, "r²SCAN": -0.69, "PBEsol": -0.64, "PBEsol on the mesh": -0.64}, "η_in_HSE06": 0.16}, {"nucleus": "⁶⁷Zn", "count": 1, "place_Å": "2.44 1.41 -0.39", "from_the_nearest_atom_with_the_most_spin_Å": 1.98, "neighbours": "3 O at 1.97 to 2.00 Å and 1 N at 1.98 Å", "spin_on_each_atom": {"HSE06": 0.024, "DD-PBE0": 0.025, "r²SCAN": 0.032, "PBEsol": 0.042, "PBEsol on the mesh": 0.04}, "spin_in_its_sphere_in_HSE06": {"s": -0.002, "p": 0.004, "d": 0.023}, "isotropic_a_MHz": {"r²SCAN": -12.4, "PBEsol": -4.33, "PBEsol on the mesh": -7.15}, "axial_b_MHz": {"HSE06": 3.62, "DD-PBE0": 3.67, "r²SCAN": 4.43, "PBEsol": 5.17, "PBEsol on the mesh": 4.82}, "principal_values_in_HSE06_MHz": [-16.6, -11.1, -3.01], "axis_of_b_in_HSE06": "0.86 0.50 -0.06", "quadrupole_coupling_eQVzz/h_MHz": {"HSE06": 8.46, "DD-PBE0": 8.52, "r²SCAN": 8.69, "PBEsol": 8.53, "PBEsol on the mesh": 8.7}, "η_in_HSE06": 0.08}, {"nucleus": "¹⁷O", "count": 2, "place_Å": "-0.80 1.33 1.60", "from_the_nearest_atom_with_the_most_spin_Å": 3.03, "neighbours": "1 Li at 1.92 Å and 4 Zn at 2.02 to 2.08 Å", "spin_on_each_atom": {"HSE06": 0.02, "DD-PBE0": 0.02, "r²SCAN": 0.022, "PBEsol": 0.022, "PBEsol on the mesh": 0.025}, "spin_in_its_sphere_in_HSE06": {"s": 0.001, "p": 0.018}, "isotropic_a_MHz": {"HSE06": -6.39, "DD-PBE0": -6.24, "r²SCAN": -5.99, "PBEsol": -3.59, "PBEsol on the mesh": -3.55}, "core's_part_of_a_in_HSE06_MHz": 2.93, "axial_b_MHz": {"HSE06": -3.73, "DD-PBE0": -3.78, "r²SCAN": -4.05, "PBEsol": -3.86, "PBEsol on the mesh": -4.24}, "principal_values_in_HSE06_MHz": [-13.8, -2.74, -2.58], "axis_of_b_in_HSE06": "-0.50 0.14 0.85", "quadrupole_coupling_eQVzz/h_MHz": {"HSE06": 0.34, "DD-PBE0": 0.35, "r²SCAN": 0.41, "PBEsol": 0.38, "PBEsol on the mesh": 0.4}, "η_in_HSE06": 0.07}], "agreement_between_methods": {"about": "Each is against HSE06. The overlap is 1 − Σ|s − s′|/Σ(|s| + |s′|) over all atoms, and is 1 where their spins are the same. The counts and the mean are over the shells above that have a principal value of 5 MHz or more in HSE06, and the mean is of the changes' sizes, in the principal value whose axis lies nearest to that of HSE06's largest. DD-PBE0 has nearly HSE06's share of exact exchange in this host, so their agreement is little test.", "DD-PBE0": {"overlap_of_the_atoms'_spins": 0.99, "shells_with_the_same_sign_of_a": "7 of 7", "same_strongest_shell": true, "mean_change_in_the_largest_principal_value_percent": 1}, "r²SCAN": {"overlap_of_the_atoms'_spins": 0.93, "shells_with_the_same_sign_of_a": "7 of 7", "same_strongest_shell": true, "mean_change_in_the_largest_principal_value_percent": 20}, "PBEsol": {"overlap_of_the_atoms'_spins": 0.79, "shells_with_the_same_sign_of_a": "7 of 7", "same_strongest_shell": true, "mean_change_in_the_largest_principal_value_percent": 15}}, "host_crystal": {"space_group": "P6_3mc", "primitive_cell_Å": ["3.2354 0.0000 0.0000", "-1.6177 2.8020 0.0000", "0.0000 0.0000 5.2115"], "supercell_matrix": [[2, 4, -1], [1, -3, -1], [-4, -3, -1]], "nearest_image_Å": 12.4}, "run_times": ["a rough start in PBEsol or PBEsol+U, an HSE06 relaxation, and the couplings in HSE06 and then in the three other methods, and in PBEsol on a mesh, in VASP (141 atoms): 8,787 s on 32 vCPUs (AMD EPYC)."]}